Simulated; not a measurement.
{"material": "amorphous Si₇₂Ca₁₆P₆Ti₆ oxide", "nominal_atomic_percent": {"Ca": 5.57, "O": 65.16, "P": 2.09, "Si": 25.09, "Ti": 2.09}, "how_its_cells_were_made": "The learned potential PET-MAD-S 1.6 cooled 6 melts of about 100 atoms (starting temperature 4100 to 4500 K) at 91 to 98 K/ps, with its pressure corrected to DFT's, to 45% of their starting temperature, and then to 300 K in a few ps. VASP, in r²SCAN+rVV10 without spin, then relaxed each glass's atoms and volume at 0 K. Springs kept the hot anions from pairing. So fast a quench leaves more disorder than a real glass has, and the composition may really crystallise or unmix.", "cell": "Number 1 of 6. One cell's values scatter about the glass's.", "atoms_in_the_cell": {"Ca": 6, "O": 65, "P": 2, "Si": 25, "Ti": 2}, "structure": {"method": "A learned potential's quench, last relaxed in r²SCAN+rVV10 by our DFT code.", "cubic_cell_side_angstrom": 11.229, "positions_angstrom": {"Ca": [[4.9, 3.37, 0.89], [1.91, 4.8, 10.61], [2.47, 4.44, 7.22], [10.1, 1.86, 9.66], [0.6, 6.55, 5.37], [10.57, 11.09, 6.85]], "O": [[6.87, 9.31, 0.89], [3.99, 8.54, 4.32], [11.01, 0.17, 3.35], [4.33, 2.29, 7.47], [4.92, 10.73, 9.76], [8.6, 11.22, 1.25], [3.07, 1.39, 9.76], [4.44, 9.61, 1.96], [4.53, 11.05, 4.31], [9.73, 7.16, 1.13], [7.96, 2.42, 0.77], [6.69, 3.41, 7.62], [2.95, 7.43, 2.15], [8.74, 8.89, 2.72], [5.55, 0.65, 0.84], [5.84, 8.68, 8.41], [8.9, 1.28, 7.83], [5.97, 9.51, 5.91], [0.5, 4.11, 6.23], [6.56, 4.53, 0.2], [10.33, 1.65, 0.67], [6.89, 10.76, 3.09], [8.03, 5.7, 5.7], [5.47, 2.17, 2.98], [9.32, 3.69, 7.13], [8.4, 3.49, 9.65], [3.43, 9.89, 6.48], [3.24, 8.83, 8.76], [1.22, 11.21, 10.78], [7.1, 4.03, 3.89], [9.24, 4.78, 0.51], [10.26, 6.37, 10.05], [2.8, 3.56, 3.08], [4.74, 8.4, 10.79], [1.43, 10.57, 8.16], [5.48, 7.17, 1.65], [6.3, 0.73, 7.68], [7.74, 7.85, 6.8], [4.46, 5.49, 3.17], [5.41, 2.15, 9.98], [7.98, 5.62, 8.25], [7.98, 10.09, 7.71], [8.37, 6.22, 3.12], [1.04, 10.68, 5.45], [2.6, 5.42, 5.14], [10.68, 7.37, 3.74], [10.35, 1.96, 5.26], [2.23, 0.97, 3.42], [6.32, 1.99, 5.46], [10.14, 6.78, 7.18], [1.27, 8.15, 7.11], [1.92, 9.69, 3.06], [0.35, 2.71, 2.96], [7.39, 0.39, 9.95], [10.4, 10.92, 9.17], [3.51, 3.95, 9.25], [9.7, 4.29, 4.5], [0.36, 5.5, 0.8], [9.08, 1.82, 2.89], [4.61, 3.75, 4.97], [0.54, 8.67, 9.74], [1.38, 5.92, 8.66], [3.67, 5.27, 0.71], [2.27, 2.08, 1.01], [0.88, 2.68, 10.07]], "P": [[10.27, 5.97, 0.29], [9.04, 1.47, 1.36]], "Si": [[2.3, 9.34, 7.51], [3.5, 4.62, 4.13], [4.1, 6.29, 1.82], [3.25, 8.82, 2.9], [8.55, 6.5, 7.0], [8.09, 4.01, 8.13], [4.66, 9.18, 9.38], [5.84, 0.62, 10.47], [5.9, 3.03, 4.3], [8.29, 5.08, 4.25], [0.57, 10.29, 9.57], [1.77, 1.52, 10.73], [10.31, 3.55, 5.84], [5.9, 2.12, 7.02], [7.74, 0.34, 8.33], [4.5, 9.75, 5.3], [7.83, 9.98, 2.01], [4.05, 2.48, 9.1], [7.96, 3.94, 11.19], [9.46, 7.4, 2.76], [1.89, 2.32, 2.6], [6.83, 9.06, 7.2], [1.27, 10.93, 3.92], [5.42, 8.62, 0.98], [10.53, 1.68, 3.65]], "Ti": [[0.21, 7.19, 8.62], [5.32, 0.3, 2.72]]}}, "density": {"method": "The volume that VASP's r²SCAN+rVV10 gave after the learned potential's quench.", "known_error": "It was 4% from the measured density (root mean square) in 45 oxide glasses and dense films.", "g_per_cm3": 2.51}, "thermal_conductivity": {"method": "Calculated by the harmonic theory of Allen and Feldman, in r²SCAN+rVV10 without spin, by our plane-wave PAW DFT code. That relaxed the cell's atoms again at its volume, to 0.003 eV/Å, and found its force constants by perturbation theory, at 500 eV and Γ. They were interpolated to 4×4×4 wavevectors, with the long-ranged forces of the Born charges. A mode's diffusivity sums its couplings to the others by the heat flux, and we gave that sum's delta function a Gaussian's standard deviation of 1.4 meV, which is four spacings of the lower half of the modes. The modes have Bose–Einstein statistics, and the structure is frozen at every temperature. Anharmonicity, the long free paths of sound waves, any electrons' heat and a film's interfaces are left out.", "known_error": "It usually reads low, and it failed its check on films. For about 55 bulk oxide glasses at room temperature, it gave a median 0.8 of the measured value, and 0.65 to 1.1 for eight in ten. About a quarter of those were measured as diffusivities, which we multiplied by our own heat capacities. For 19 oxide and nitride films the median was 0.8 too, but that range was 0.5 to 1.6, and it predicted the changes between one laboratory's films no better than assuming none. In–Zn and In–Ga–Zn oxides read 0.45 to 0.75, and no oxide of Hf or Zr could be checked. Other temperatures are nearly unchecked, and the cold values can be much lower still, as Si₃N₄'s was at 100 K.", "at_300_k_w_per_m_k": 0.839, "along_x_y_and_z_at_300_k_w_per_m_k": [0.783, 0.823, 0.911], "by_temperature_w_per_m_k": {"100 K": 0.425, "150 K": 0.589, "200 K": 0.701, "250 K": 0.78, "300 K": 0.839, "400 K": 0.92, "500 K": 0.972, "600 K": 1.01}}, "dielectric_response": {"method": "Perturbation theory in r²SCAN+rVV10 by our DFT code, on a shifted 2×2×2 mesh, with the ions' part from the harmonic modes at Γ. One soft mode can dominate that part in a cell.", "known_error": "These weren't themselves checked against measurements. In 356 oxide cells both constants were a median 2% above those of a method in VASP, whose static constant erred by about 25% against measured oxides. That one was 1.6 to 1.8 times too high for five of nine films with much La or Zr, and only 0.4 to 0.6 of the four highest measured constants, those of Nb₂O₅, SrTa₂O₆, LaLuO₃ and a bismuth borate.", "electronic_dielectric_constant": 2.45, "static_dielectric_constant": 5.87, "mean_born_charges_e": {"Ca": 2.35, "O": -1.71, "P": 3.61, "Si": 3.26, "Ti": 3.98}}, "run_times": ["r²SCAN+rVV10 relaxation, perturbation theory with a field and Allen–Feldman sums in our DFT code (100 atoms): 505 s on 16 vCPUs (AMD EPYC)."]}